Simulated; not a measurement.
{"series": "Loss of vtms from Cu(vtms)Z as a neutral molecule, in the gas", "what_changes": "the ligand Z, which stays", "about": "These values are gathered from the members' own records, and the series may have further members that aren't given here. A pair of members is compared in the methods that have both. The methods disagree on it if two put it in opposite orders, each by more than any stated margin, and it's otherwise too close to tell if one is within that margin. Signs are counted likewise. A percentage is null where the mean size is within the margin. Agreement between methods doesn't show that they're right.", "quantities": [{"quantity": "the reaction's enthalpy at 298 K, in kJ/mol", "methods_and_checks": ["Single points, in Gaussian bases, on PBE0-D3(BJ) structures, with shared vibrational and spin–orbit terms. CCSD(T) is in a triple-zeta basis, with MP2's correction to quadruple zeta. A member may never have been made. The check that follows covers only the members that are marked as within it. On 25 measured binding enthalpies of neutral ligands (mostly CO on transition metals, and amines and ethers on group 13), ωB97M-V is off by a mean of 13 kJ/mol (12%), and misses the marks that were set beforehand."], "members": [{"member": "CuCp(vtms) (Z = Cp)", "note": "It's within the check. ωB97M-V's reaction energy is 37 kJ/mol below CCSD(T)'s 218 (both electronic), so the main value is unsure.", "ωB97M-V": 173.9, "PBE0-D3(BJ)": 193.7, "r²SCAN-D4": 232.4, "ωB97M(2)": 213.4, "CCSD(T)": 211.2}, {"member": "CuCl(vtms) (Z = Cl)", "note": "It's within the check. ωB97M-V's reaction energy is 33 kJ/mol below CCSD(T)'s 203 (both electronic), so the main value is unsure.", "ωB97M-V": 165.4, "PBE0-D3(BJ)": 179.8, "r²SCAN-D4": 213.9, "ωB97M(2)": 200.5, "CCSD(T)": 198.5}, {"member": "Cu(acac)(vtms) (Z = acac, acetylacetonato)", "note": "It's within the check.", "ωB97M-V": 159.9, "PBE0-D3(BJ)": 175.5, "r²SCAN-D4": 209.2, "ωB97M(2)": 187.6, "CCSD(T)": 182.7}, {"member": "Cu(hfac)(vtms) (Z = hfac, hexafluoroacetylacetonato)", "note": "It's within the check.", "ωB97M-V": 167.4, "PBE0-D3(BJ)": 181.5, "r²SCAN-D4": 215.2, "ωB97M(2)": 195.9, "CCSD(T)": 189.1}, {"member": "Cu(nacnac)(vtms) (Z = nacnac, N,N'-dimethyl-2,4-pentanediiminato)", "note": "It's within the check.", "ωB97M-V": 134.8, "PBE0-D3(BJ)": 146.6, "r²SCAN-D4": 171.9, "ωB97M(2)": 156.0, "CCSD(T)": 150.8}], "agreement": {"margin": 4.0, "all methods": {"on_each_member's_sign": {"agree": 5, "disagree": 0}, "on_each_pair's_order": {"agree": 9, "disagree": 0, "too_close_to_tell": 1}}, "PBE0-D3(BJ) against ωB97M-V": {"on_each_member's_sign": {"agree": 5, "disagree": 0}, "on_each_pair's_order": {"agree": 9, "disagree": 0, "too_close_to_tell": 1}, "mean_difference": 15.1, "mean_absolute_difference_as_percent_of_the_mean_size": 9.4, "mean_absolute_difference_in_changes_between_members_as_percent_of_their_mean_size": 20.4}, "r²SCAN-D4 against ωB97M-V": {"on_each_member's_sign": {"agree": 5, "disagree": 0}, "on_each_pair's_order": {"agree": 9, "disagree": 0, "too_close_to_tell": 1}, "mean_difference": 48.2, "mean_absolute_difference_as_percent_of_the_mean_size": 30.1, "mean_absolute_difference_in_changes_between_members_as_percent_of_their_mean_size": 51.7}, "ωB97M(2) against ωB97M-V": {"on_each_member's_sign": {"agree": 5, "disagree": 0}, "on_each_pair's_order": {"agree": 9, "disagree": 0, "too_close_to_tell": 1}, "mean_difference": 30.4, "mean_absolute_difference_as_percent_of_the_mean_size": 19.0, "mean_absolute_difference_in_changes_between_members_as_percent_of_their_mean_size": 51.3}, "CCSD(T) against ωB97M-V": {"on_each_member's_sign": {"agree": 5, "disagree": 0}, "on_each_pair's_order": {"agree": 9, "disagree": 0, "too_close_to_tell": 1}, "mean_difference": 26.2, "mean_absolute_difference_as_percent_of_the_mean_size": 16.3, "mean_absolute_difference_in_changes_between_members_as_percent_of_their_mean_size": 63.0}}}]}